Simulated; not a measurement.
{"formula": "La2Ag2O5", "space_group": "C2/m", "property": "relaxed structure and formation energy", "method": {"name": "r²SCAN", "program": "dft", "known_error": "On oxides and halides in our tests, it missed measured formation enthalpies by 0.07 eV per atom and volumes by 1% on average. Its competing phases and elements may have used any of our builds. Put on one zero, their energies agreed within 0.13 meV per atom in nine of ten, but about one magnetic run in fifty ended in another state."}, "notes": ["A learned potential took the relaxation's first steps, and DFT finished it. No distortion of lower symmetry was looked for, except any that an order of spins or orbitals brings, so the crystal may be unstable against one.", "The hull is built from a list of measured and predicted phases of these elements, in the same method. Most of those were relaxed by a learned potential and then loosely by DFT, which in a few left the potential's cell as it was.", "In our tests the cohesive energies of 22 transition metals missed by 0.4 eV per atom on average, and a compound carries its elements' errors in proportion.", "The states at the Fermi level are averaged over about 0.1 eV.", "A label such as O1 counts that element's sites, in the structure's order.", "The formation energy is relative to fcc Ag, double hcp La and O₂ molecules."], "caution": "Some of these results are doubtful; see the notes after them.", "structure": {"cell": {"a": 13.17, "b": 4.243, "c": 5.233, "beta": 110.7}, "sites": [["Ag", "4i", 0.1056, 0, 0.4029], ["La", "4i", 0.3811, 0, 0.0996], ["O", "2a", 0, 0, 0], ["O", "4i", 0.1931, 0, 0.8234], ["O", "4i", 0.4089, 0, 0.6221]], "relaxed_in": "r²SCAN", "before_relaxation": {"source": "a calculated one from the Alexandria database", "space_group": "C2/m", "cell": {"a": 13.248, "b": 4.271, "c": 5.292, "beta": 110.49}, "sites": [["Ag", "4i", 0.1075, 0, 0.4041], ["La", "4i", 0.3811, 0, 0.1007], ["O", "2a", 0, 0, 0], ["O", "4i", 0.1937, 0, 0.8279], ["O", "4i", 0.4124, 0, 0.6322]]}}, "values": {"formation_energy_eV_per_atom": -2.111, "energy_above_hull_meV_per_atom": 63, "cohesive_energy_eV_per_atom": 5.2, "band_gap_eV": 0.0, "states_at_fermi_level_per_eV_per_atom": 0.31, "unenhanced_sommerfeld_coefficient_mJ_per_K2_per_mol_of_atoms": 0.72, "density_g_per_cm3": 6.96, "volume_Å3_per_atom": 15.2, "magnetic_order": "none", "dimensions_of_bonding": 3, "is_polar": false, "nearest_neighbours_Å": {"Ag–O": 2.07, "La–O": 2.39}, "neighbours": {"Ag": "4 O (1 at 2.07, 1 at 2.09 and 2 at 2.13 Å) [AgO₄ square, angles 86 to 94°]", "La": "8 O at 2.39 to 2.79 Å [LaO₈ cube]", "O1": "2 Ag at 2.07 Å (180° apart) and 4 La at 2.79 Å", "O2": "1 Ag at 2.09 Å and 3 La (1 at 2.39 and 2 at 2.43 Å)", "O3": "2 Ag at 2.13 Å (170° apart) and 3 La (2 at 2.63 and 1 at 2.65 Å)"}, "shortest_distances_of_other_pairs_Å": {"Ag–Ag": 3.28, "Ag–La": 3.32, "La–La": 3.63}, "lowest_mixture_of_other_formulas": [{"formula": "La2AgO4", "space_group": "I4/mmm", "share_of_atoms": 0.605, "formation_energy_eV_per_atom": -2.733, "structure_is_by_analogy": true}, {"formula": "LaAg2O4", "space_group": "C2/c", "share_of_atoms": 0.346, "formation_energy_eV_per_atom": -1.489, "structure_is_by_analogy": true}, {"formula": "Ag3O", "space_group": "P-31m", "share_of_atoms": 0.049, "formation_energy_eV_per_atom": -0.128, "structure_is_from": "the Materials Project"}], "energy_above_that_mixture_meV_per_atom": 63}, "notes_on_the_results": {"notes": ["Through its 4 O, Ag shares edges with 6 La, and corners with 3 Ag (Ag–O–Ag 170 to 180°) and 1 La. Through its 8 O, La shares a face with 1 La, edges with 6 Ag and 5 La, and corners with 1 Ag and 4 La.", "Another structure of this formula, one from the Materials Project in space group Ima2, lies 109 meV per atom above the crystal.", "No lower state came from starting with parallel or opposed spins. The first, coarse run had moments, which died in the relaxation.", "By the formula's charges, there are holes on its Ag or its anions, which r²SCAN may spread too far. So the real crystal may have moments or a gap, as most other salts with such holes do in our calculations."]}, "run_times": {"relaxation_and_ground_state": ["The learned potential PET-MAD, first guess at the structure, which DFT may not use (9 atoms): 15 s on 4 vCPUs (AMD EPYC).", "r²SCAN single point, 10 runs (9 atoms): from 7 s (196 k-points, light settings) to 17 s (144 k-points, spin-polarised, light settings) on 4 vCPUs (AMD EPYC), summing to 1.8 min.", "r²SCAN single point, 11 runs: from 7 s (18 atoms, 72 k-points, spin-polarised, light settings) to 17 s (18 atoms, 96 k-points, spin-polarised, light settings) on 16 vCPUs (AMD EPYC), summing to 1.9 min.", "r²SCAN relaxation, 2 runs (9 atoms, 315 k-points, spin-polarised, 6 steps): 21 to 26 s each on 16 vCPUs (AMD EPYC).", "r²SCAN single point with band energies (9 atoms, 320 k-points, bands at 432 k-points): 13 s on 16 vCPUs (AMD EPYC).", "Together these used 56 vCPU-minutes."]}}